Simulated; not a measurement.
{"material": "Al0.75Sc0.25N with Y on 8.33% of the cation sites, as a (0001) film at -3% biaxial strain", "series": ["Wurtzites with 4 Y on cation sites, in a cell of 48 formula units, as a film at -3% strain: the host changes", "Al0.75Sc0.25N with 4 X on cation sites, in a cell of 48 formula units, as a film at -3% strain: the element X changes", "Al0.75Sc0.25N with 4 Y on cation sites, in a cell of 48 formula units, as a film: the strain changes", "Al0.75Sc0.25N with n Y on cation sites, in a cell of 48 formula units, as a film at -3% strain: the number n changes"], "method": "Plane-wave PAW DFT in our DFT code, with static nuclei, in a neutral periodic cell of 48 formula units, Al32Sc12Y4N48. Structures were searched with the learned potential PET-MAD, which also proposed the steps, and relaxed on r²SCAN+rVV10's forces at the k-point (¼, ¼, ¼). Values in r²SCAN, PBEsol and LDA are each relaxed again in that functional, on its own lattice, and HSE06's are single points on the r²SCAN+rVV10 structures. Energies, gaps and charges are taken on four k-points that include Γ, after a search for lower electronic states, which also tries spin in the main method, and in the others if the gap is narrow. A gap is between the last filled and the first empty level there, a defect's included. The smooth cutoff is centred at 570 eV, or 510 eV in HSE06. The film is a bulk cell with no surfaces, whose plane is held at this strain from the same composition's stress-free wurtzite phase (positive is tensile). Its height is free. The cations are in one fixed quasi-random arrangement. Coordinations are Hoppe's effective ones, with their weighted bond lengths. The layered structure is the wurtzite's own cell, relaxed with each column's mean buckling held at zero, so it needn't be a minimum. Two cells' levels are lined up by the mean electrostatic potential at their N atoms. There is no vibrational, surface or interface energy.", "known_errors": ["The checks against measurements give mean differences, for r²SCAN+rVV10 unless another method is named. Our marks were set beforehand. A value's is in brackets, and changes between compositions or stresses have to be within 50% of their size, with 80% going the right way.", "The lattice constant a, against AlScN and GaScN films: 0.8% off on 13 values (mark 1%); the changes are 31% off; 9 of 9 go the right way. This met our marks.", "The ratio c/a, against AlScN, AlBN, GaScN and ZnMgO films: 0.9% off on 20 values (mark 1.5%); the changes are 33% off; 12 of 12 go the right way. This met our marks.", "The HSE06 gap, against AlScN, AlBN, AlYN and ZnMgO films: 12% off on 13 values (mark 10%); the changes are 39% off; 7 of 8 go the right way. This missed our marks.", "The dopant's share past which rock salt is lower than wurtzite, against where it first appears in films: 33% off on 4 values (mark 25%). This missed our marks. It's 49% against 35 to 40% in AlScN, 37% against 58% in ZnMgO, and 19% against 30% in AlCrN.", "Other dopants weren't checked, nor the effects of vacancies or strain.", "VASP's r²SCAN+rVV10 differs by 1% on 7 energies (of 339 meV per formula unit on average).", "In undoped crystals, on 33 energies (of 350 meV per formula unit on average), the differences from the RPA are 3% for r²SCAN+rVV10, 5% for r²SCAN, 9% for PBEsol, 6% for LDA and 4% for HSE06.", "A doped cell's stress-free phases are searched twice, the second time harder. So a lower form may remain.", "Another quasi-random arrangement of the dopants changed 36 energies between phases by 5% on average, and 27 meV per formula unit at most."], "changes": {"from": "Al0.75Sc0.25N with Y on 8.33% of the cation sites, as a (0001) film at 0% biaxial strain", "the wurtzite phase's gap, in eV": {"r²SCAN+rVV10": 0.08, "r²SCAN": 0.08, "PBEsol": 0.11, "LDA": 0.13, "HSE06": 0.1, "methods_agree_on_the_sign": "yes"}, "the wurtzite phase's last filled and first empty levels, in eV": {"HSE06": [-0.08, 0.02]}}, "phases": {"wurtzite": {"search": "PET-MAD relaxed 17 starts, of which 17 kept this phase, and r²SCAN+rVV10 refined 1.", "r²SCAN+rVV10": {"a_A": 3.185, "c_A": 5.194, "c_over_a": 1.631, "mean_u": 0.3809, "least_and_most_buckling_of_a_column_A": [0.39, 0.74], "volume_per_cation_site_A3": 22.82, "by_element": {"Al": {"coordination": 4.0, "bond_A": 1.888, "bader_charge_e": 2.49}, "Y": {"coordination": 4.0, "bond_A": 2.177, "bader_charge_e": 1.94}, "Sc": {"coordination": 3.9, "bond_A": 2.06, "bader_charge_e": 1.87}, "N": {"coordination": 3.7, "bond_A": 1.928, "bader_charge_e": -2.29}}, "mean_stress_in_the_plane_GPa": -9.9}, "r²SCAN": {"a_A": 3.188, "c_A": 5.206}, "PBEsol": {"a_A": 3.191, "c_A": 5.189}, "LDA": {"a_A": 3.168, "c_A": 5.14}, "gap_eV": {"r²SCAN+rVV10": 3.71, "r²SCAN": 3.74, "PBEsol": 3.28, "LDA": 3.26, "HSE06": 4.6}}, "layered hexagonal (held flat)": {"not_found": "In r²SCAN+rVV10 it distorted past our own limit of 0.40 Å rms. It ended 0.41 Å rms from that lattice's sites. That end lies at +496.0 meV per formula unit from the wurtzite phase."}}, "r²SCAN+rVV10_structure_of_the_wurtzite_phase": {"cell_A": [[9.556, 0.0, 0.0], [0.0, 11.034, 0.0], [0.0, 0.0, 10.388]], "fractional_positions": {"Al": "0.0015 0.0035 0.9969; 0.1610 0.2480 0.0128; 0.9992 0.1608 0.2502; 0.1619 0.4068 0.2500; 0.9941 0.9975 0.4983; 0.1562 0.2469 0.4949; 0.9988 0.1507 0.7476; 0.9993 0.4937 0.0121; 0.1616 0.9258 0.2549; 0.9982 0.5008 0.5059; 0.1604 0.7534 0.5129; 0.9916 0.6699 0.7487; 0.1619 0.9175 0.7443; 0.3334 0.1745 0.2622; 0.5032 0.4113 0.2634; 0.5091 0.2469 0.4976; 0.3307 0.4955 0.0207; 0.4999 0.7604 0.9943; 0.5061 0.9260 0.2553; 0.5068 0.7552 0.5035; 0.5013 0.9164 0.7426; 0.8402 0.2413 0.0029; 0.6669 0.1636 0.2562; 0.6731 0.9969 0.5001; 0.8350 0.2369 0.5007; 0.6734 0.1535 0.7435; 0.8337 0.7603 0.9903; 0.8317 0.9270 0.2489; 0.6692 0.5054 0.5077; 0.8346 0.7531 0.5098; 0.6704 0.6842 0.7457; 0.8384 0.9172 0.7458", "Y": "0.1699 0.4102 0.7639; 0.0012 0.6784 0.2522; 0.8342 0.4040 0.7394; 0.6657 0.5117 0.9942", "Sc": "0.1612 0.7508 0.9809; 0.3244 0.9986 0.0130; 0.5000 0.2480 0.0032; 0.3323 0.9961 0.4802; 0.3322 0.1551 0.7404; 0.5000 0.4136 0.7373; 0.3377 0.6792 0.2409; 0.3293 0.5007 0.4784; 0.3429 0.6700 0.7465; 0.6710 0.9951 0.9934; 0.8313 0.4065 0.2613; 0.6640 0.6811 0.2545", "N": "0.0003 0.0018 0.1850; 0.1645 0.2422 0.1965; 0.9972 0.1593 0.4327; 0.1447 0.4083 0.4341; 0.0000 0.9931 0.6817; 0.1504 0.2314 0.6747; 0.0034 0.1659 0.9377; 0.1667 0.4158 0.9777; 0.0045 0.4905 0.1922; 0.1770 0.7772 0.1740; 0.9982 0.6670 0.4635; 0.1453 0.9083 0.4352; 0.0056 0.5164 0.6835; 0.1553 0.7543 0.7004; 0.9793 0.6530 0.9386; 0.1560 0.9274 0.9246; 0.3337 0.0077 0.2251; 0.5024 0.2490 0.2072; 0.3329 0.1839 0.4445; 0.5181 0.4113 0.4465; 0.3318 0.9803 0.6812; 0.5171 0.2356 0.6793; 0.3182 0.1708 0.9430; 0.4758 0.4166 0.9358; 0.3341 0.4879 0.2103; 0.5023 0.7750 0.1749; 0.3323 0.6889 0.4471; 0.5201 0.9115 0.4350; 0.3364 0.5038 0.6711; 0.5135 0.7606 0.6818; 0.3473 0.6562 0.9561; 0.4892 0.9163 0.9246; 0.6657 0.0060 0.1961; 0.8326 0.2321 0.1876; 0.6699 0.1608 0.4389; 0.8317 0.4108 0.4704; 0.6691 0.9922 0.6880; 0.8373 0.2147 0.6776; 0.6801 0.1701 0.9263; 0.8511 0.4018 0.9551; 0.6561 0.5012 0.2065; 0.8239 0.7738 0.1710; 0.6715 0.6688 0.4542; 0.8339 0.9142 0.4365; 0.6610 0.5232 0.6932; 0.8357 0.7570 0.6907; 0.6659 0.7000 0.9274; 0.8520 0.9178 0.9275"}}, "run_times": ["one phase's search with PET-MAD, and its r²SCAN+rVV10 relaxations in our DFT code, 2 runs (96 atoms): 111 to 178 s each on 8 vCPUs (AMD EPYC).", "one phase's r²SCAN+rVV10 relaxations in our DFT code as a clamped film, with starts and steps from PET-MAD (96 atoms): 344 s on 8 vCPUs (Intel Xeon).", "one route's r²SCAN+rVV10 relaxations and elastic bands in our DFT code, with starts and steps from PET-MAD (96 atoms): 2,290 s on 8 vCPUs (Intel Xeon).", "r²SCAN+rVV10 single points in our DFT code, with a search for lower electronic states and Bader charges (96 atoms): 569 s on 8 vCPUs (Intel Xeon).", "the phases, bands and saddle relaxed again in r²SCAN, in our DFT code, with steps from PET-MAD (96 atoms): 1,552 s on 8 vCPUs (Intel Xeon).", "r²SCAN single points in our DFT code, with a search for lower electronic states (96 atoms): 259 s on 8 vCPUs (AMD EPYC).", "the phases, bands and saddle relaxed again in PBEsol, in our DFT code, with steps from PET-MAD (96 atoms): 1,015 s on 8 vCPUs (Intel Xeon).", "PBEsol single points in our DFT code, with a search for lower electronic states (96 atoms): 78 s on 8 vCPUs (Intel Xeon).", "the phases, bands and saddle relaxed again in LDA, in our DFT code, with steps from PET-MAD (96 atoms): 6,547 s on 8 vCPUs (Intel Xeon).", "LDA single points in our DFT code, with a search for lower electronic states (96 atoms): 33 s on 8 vCPUs (Intel Xeon).", "HSE06 single points in our DFT code, with a search for lower electronic states (96 atoms): 663 s on 16 vCPUs (AMD EPYC)."]}